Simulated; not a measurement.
{"property": "capture of carriers at a defect's level", "host": "β-Si₃N₄", "formula": "Si3N4", "space_group": "P6_3/m", "defect": "As on a site of N", "symbol": "As_N", "level": "(-1/-2)", "lies_on": "site 2 of N's 2 kinds (3 Si at a mean 1.74 Å in the crystal)", "method": "Every value is calculated by DFT, and not measured, in our plane-wave PAW DFT code. Each is under its method's name: the screened hybrid HSE06; DD-r²SCAN, which is r²SCAN with a share of 1/ε∞ = 0.248 of unscreened exact exchange; the middle-range hybrid HISS; or plain r²SCAN, whose gap is too narrow. The cell has 168 sites, on r²SCAN's lattice, with one mean-value k-point and smooth cutoffs centred on 480 eV (HSE06 and HISS) and 510 eV (DD-r²SCAN and r²SCAN). Each charge's start came from a search of many sites, shapes and spins in r²SCAN and HSE06. HSE06 relaxed those starts. To find two states that a downhill path joins, one charge's structure is then given the other charge and relaxed. Each method relaxed both states at those spins, and followed each along the line through the minima, with closed shells kept unpolarised. Lower electronic states were searched for at both minima's structures, and not at the other points. The points take a looser SCF tolerance than the default, which moved a test's energy by under 0.2 meV. Where the carrier leaves its orbital on the defect, the difference of the two curves is extended as a straight line. Levels have Kumagai and Oba's correction (Phys. Rev. B 89, 195205), and count from that method's own band edges. The ions beyond the cell are added, as a second vibration that a point charge displaces, to the relaxation energies, Huang–Rhys factors, light, barriers and cross-sections. Cross-sections follow Alkauskas, Yan and Van de Walle (Phys. Rev. B 90, 075202), on each method's anharmonic curves. All take HSE06's electron–phonon coupling with the bands within 26 meV of the edge, uncorrected for the cell's charge, and a point charge's Sommerfeld factor at HSE06's harmonic mean mass. That analysis is by our own code. There is no spin–orbit coupling, dispersion term, vibrational entropy or narrowing of the gap by vibrations.", "lab_check": {"result": "This kind missed most of the marks that were set before it was compared with measurements. Only its levels passed. The figures are HSE06's, mostly for Si, Ge and GaN, and no gate oxide or silicon nitride was checked.", "levels": "Passed in HSE06 and DD-r²SCAN, and missed in the other two. 55 of 57 were found, and missed by 0.13 eV on average (10% of the gap), and by up to 0.67. DD-r²SCAN's missed by 0.13, HISS's by 0.18 and r²SCAN's by 0.28. Differences within a host missed by 0.14 eV, which is 90% of their mean size, though those over 0.2 eV had the right sign in 93% of pairs. The only three in oxides (Ga₂O₃ and ZnO) were all about 0.4 eV too shallow (34 to 71% of their depth). HSE06's gaps of GaN and AlN are 8% too narrow, and the other hybrids' 5 to 16% too wide. Oxides' gaps may be further off.", "relaxation_energies": "Missed. 20 were too large by 0.17 eV on average (53% of the measured mean), as an offset and not a factor, and the other hybrids' were larger still. In GaN about 0.07 eV of that comes from how the measured ones are defined. Changes within a host were good to 28%, and those over 0.1 eV had the right sign in 96% of pairs. Ten phonon energies were 37% too low, largely as they leave out the ions beyond the cell.", "light": "Missed. All 16 energies were too low, by 0.45 eV on average (17%; DD-r²SCAN's missed by 12% and HISS's by 11%) and by up to 1.3 in ZnO, though changes over 0.2 eV within a host all had the right sign. Ten widths in GaN were within 11% on average, but their order was unreliable.", "cross_sections": "Missed badly. 30 of 44 got a value. The 16 that release under three times their relaxation energy were off by a median factor of 10, and by up to 10⁵. The other 14 were off by a median factor of about 6,000, and by up to 10¹⁰ or more, nearly all too low, as were all 7 at attractive centres.", "barriers": "Missed. The cross-sections' own had a value for only 11, which missed by 0.02 eV on average, or as much as their size. Of the 16 classical barriers on the curves, 8 were under 0.1 eV, and the rest were 0.12 to 2.3 eV. So a high barrier or a small cross-section here doesn't show that the real capture is slow."}, "known_error": "A random sample, of 69 levels of 25 defects, was repeated in HSE06 in a cell about twice as large, at one k-point. In gaps over 2 eV the levels moved by 0.3% of the gap on average, the relaxation energies by 1.5% of their mean and the barriers by 5% of theirs. In narrower gaps those were 1.3%, 7% and 27%, the last mostly in a few cases. Cross-sections typically moved under twofold, but at worst by over 10⁵ (in Ge). By the later, fuller set of those repeats, about one in nine distances between the minima, and one in seven Huang–Rhys factors, moved by 10% or more. Searching 26 crossings in all coordinates changed their barriers by about 20% of their mean, and lowered 5 by over 0.1 eV. In a small cell, VASP's HSE06 repeated 172 sums of the two relaxation energies to 0.3% of their mean in the wider gaps, and to 0.5% in the narrower. In one more it ended in another electronic state, and was 55% higher. A barrier that rests on an extended curve is rough. Searching 47 defects again, with three times the random moves, found a state that was over 0.1 eV lower at 5 of their 154 stable charges (3%), all in oxides.", "definitions": "Q is the mass-weighted distance along the straight line from the higher charge's minimum (x = 0) to the lower's (x = 1). A charge's relaxation energy is its energy at the other's structure above its own minimum. Its phonon energy is from the cell's curvature along Q about that minimum, and its Huang–Rhys factor counts the phonons in its relaxation. A barrier on the curves is the least classical energy at which the two states meet, with the carrier at its band's edge. Tunnelling or a crossing off the line can make a real activation energy far lower, and a repulsive centre's field adds to it. Marcus's is (released − λ)²/4λ, for the mean relaxation energy λ, where the two are within twofold. A capture is inverted if it releases more than the final charge's relaxation energy. Light's energies are vertical ones, between the level and that band's edge. They're given where they lie in the gap and both charges keep the carrier on the defect, and don't show that it glows. A width is at half height, for a Gaussian. It takes one vibration along the line for all those in the cell, and so is narrower than they would give wherever soft and stiff ones both take part. A cross-section is for direct capture by many phonons alone, into one final structure, and is the coefficient over √(3kT/m), with the density-of-states mass. It leaves out capture through excited or hydrogen-like states, other vibrations, Auger capture and light, so a real one can be far larger. The carrier is taken to be in its band, though many oxides trap holes by themselves. A host's atom between the sites, with an empty site beside it, has sometimes just swung aside by about 1 Å, with its bonds whole. A small v is a vacancy.", "notes_with_values_in_HSE06_unless_they_name_another_method": ["Some of these results are doubtful; see the notes after them."], "band_gap_eV": {"HSE06": 5.77, "DD-r²SCAN": 6.95, "HISS": 6.62, "r²SCAN": 4.99}, "level_above_valence_band_eV": {"HSE06": 5.07, "DD-r²SCAN": 5.83, "HISS": 5.82, "r²SCAN": 4.5}, "distance_between_the_minima_u½Å": {"HSE06": 2.71, "DD-r²SCAN": 2.55, "HISS": 2.43, "r²SCAN": 2.71}, "longest_move_of_an_atom_Å": {"HSE06": 0.26, "DD-r²SCAN": 0.25, "HISS": 0.23, "r²SCAN": 0.27}, "part_of_each_relaxation_energy_from_ions_beyond_the_cell_eV": 0.21, "states": [{"charge": -1, "net_spin_μB": 1, "structure_in_HSE06": "One As lies 0.80 Å from a 3-fold site of N, with 3 Si at 2.15 to 2.25 Å and 1 N at 2.72 Å.", "relaxation_energy_eV": {"HSE06": 1.88, "DD-r²SCAN": 1.96, "HISS": 1.97, "r²SCAN": 1.86}, "phonon_energy_meV": {"HSE06": 44, "DD-r²SCAN": 47, "HISS": 50, "r²SCAN": 43}, "Huang_Rhys_factor": {"HSE06": 40.0, "DD-r²SCAN": 39.0, "HISS": 37.0, "r²SCAN": 40.0}}, {"charge": -2, "net_spin_μB": 0, "structure_in_HSE06": "One As lies 0.84 Å from a 3-fold site of N, with 3 Si at 2.16 to 2.27 Å and 1 N at 2.69 Å. Of the host's other atoms, these have drawn together: Si–Si from 2.91 to 2.31 Å and Si–Si from 3.05 to 2.43 Å.", "relaxation_energy_eV": {"HSE06": 1.42, "DD-r²SCAN": 1.51, "HISS": 1.51, "r²SCAN": 1.34}, "phonon_energy_meV": {"HSE06": 49, "DD-r²SCAN": 52, "HISS": 53, "r²SCAN": 49}, "Huang_Rhys_factor": {"HSE06": 26.0, "DD-r²SCAN": 27.0, "HISS": 26.0, "r²SCAN": 25.0}}], "electron_capture": {"reaction": "As_N(-1) + e⁻ → As_N(-2)", "centre": "repulsive", "energy_released_eV": {"HSE06": 0.7, "DD-r²SCAN": 1.12, "HISS": 0.8, "r²SCAN": 0.49}, "barrier_on_the_curves_eV": {"DD-r²SCAN": 0.04}, "Marcus's_barrier_eV": {"HSE06": 0.14, "DD-r²SCAN": 0.05, "HISS": 0.13, "r²SCAN": 0.19}, "absorbed_light_that_frees_the_carrier_eV": {"HSE06": 2.58, "DD-r²SCAN": 3.08, "HISS": 2.78, "r²SCAN": 2.35}, "direct_multiphonon_cross_section_at_300_K_cm²": {"HSE06": 4.6e-19, "DD-r²SCAN": 2.1e-17, "HISS": 1e-18, "r²SCAN": 3e-20}, "its_range_among_the_hybrids_in_decades": 1.7, "in_HSE06": {"coupling_eV_per_u½Å": 0.06, "coupling_taken_at": "As_N(-2)", "Sommerfeld_factor_at_300_K": 0.0019, "coefficient_at_300_K_cm³_per_s": 6.3e-12, "cross_section_cm²": {"150 K": 1.2e-20, "450 K": 3.1e-18}, "its_activation_energy_near_300_K_eV": 0.13}}, "hole_capture": {"reaction": "As_N(-2) + h⁺ → As_N(-1)", "centre": "attractive", "energy_released_eV": {"HSE06": 5.07, "DD-r²SCAN": 5.83, "HISS": 5.82, "r²SCAN": 4.5}, "barrier_rests_on_an_extended_curve_in": "HSE06, DD-r²SCAN, HISS and r²SCAN", "barrier_on_the_curves_eV": {"DD-r²SCAN": "over 2.5", "HISS": "over 2.5"}, "Marcus's_barrier_eV": {"HSE06": 1.77, "DD-r²SCAN": 2.42, "HISS": 2.38, "r²SCAN": 1.31}, "emitted_light_eV": {"HSE06": 3.19, "DD-r²SCAN": 3.87, "HISS": 3.85, "r²SCAN": 2.64}, "its_width_at_0_K_eV": {"HSE06": 0.73, "DD-r²SCAN": 0.77, "HISS": 0.79, "r²SCAN": 0.72}, "doubts_on_the_cross_section": "An attractive centre often captures much faster through its hydrogen-like states.", "direct_multiphonon_cross_section_at_300_K_cm²": {"HSE06": "under 1e-24", "DD-r²SCAN": "under 1e-24", "HISS": "under 1e-24", "r²SCAN": 2.9e-22}, "in_HSE06": {"coupling_eV_per_u½Å": 0.03, "coupling_taken_at": "As_N(-1)", "Sommerfeld_factor_at_300_K": 41.0}}, "agreement_between_methods": {"the_level_lies": {"in the gap's upper half": "HSE06, DD-r²SCAN, HISS and r²SCAN"}, "the_lower_barrier_on_the_curves_is": {"the electron's": "HSE06, DD-r²SCAN, HISS and r²SCAN"}, "the_electron's_capture_is": {"not inverted": "HSE06, DD-r²SCAN, HISS and r²SCAN"}, "the_hole's_capture_is": {"inverted": "HSE06, DD-r²SCAN, HISS and r²SCAN"}, "range_of_λ_among_the_hybrids_as_percent_of_its_mean": 5}, "atoms_in_HSE06": {"orbital_that_takes_the_carrier": "By Löwdin's projections at x = 0.5 and one k-point, which can make like atoms differ, it has 28% on Si3 (mostly p), 14% on Si5 (mostly p), 12% on N2 (mostly p), 8% on N1 (mostly s) and 6% on N4 (mostly s), and 6% on the half of the atoms that is furthest from the defect.", "bonds_and_near_distances_that_change_most_Å_from_-1_to_-2": ["Si3–Si4 2.807 → 2.433", "Si3–Si5 2.441 → 2.314", "N3–Si4 1.747 → 1.837", "Si3–N2 1.762 → 1.837", "Si4–N5 1.720 → 1.793", "N6–Si5 1.798 → 1.869"], "columns": "atom | place at x = 0, in Å from the defect's middle | move to x = 1, in Å | moments at x = 0 and 1, in μB | Bader charges likewise", "nearest_atoms": ["As1 | 0.00 0.00 0.00 | -0.03 0.03 0.04 | 0.01 0.00 | -1.81 -1.79", "Si1 | 2.10 0.49 -0.12 | -0.02 -0.01 0.01 | 0.00 0.00 | 3.00 2.97", "Si2 | -0.57 -1.22 -1.71 | -0.02 0.03 0.02 | 0.00 0.00 | 2.95 2.93", "Si3 | -0.68 -1.28 1.73 | -0.10 0.06 0.07 | 0.28 0.00 | 2.59 1.85", "N1 | -2.28 -0.61 1.36 | -0.09 -0.07 -0.18 | 0.06 0.00 | -2.41 -2.42", "N2 | 0.49 -0.65 2.89 | 0.12 -0.10 0.02 | 0.11 0.00 | -2.48 -2.38", "Si4 | -2.97 -0.09 2.82 | 0.21 -0.15 -0.01 | 0.03 0.00 | 3.19 3.06", "Si5 | -0.53 -1.20 4.16 | -0.07 0.04 -0.07 | 0.18 0.00 | 3.07 3.10", "N3 | -3.09 1.66 2.78 | 0.09 -0.07 -0.01 | 0.00 0.00 | -2.39 -2.37", "N4 | -2.11 -0.47 4.28 | -0.02 0.02 0.16 | 0.05 0.00 | -2.41 -2.42", "N5 | -4.56 -0.74 2.84 | 0.09 -0.03 0.01 | 0.00 0.00 | -2.40 -2.39", "N6 | 0.30 -0.70 5.67 | -0.01 0.01 0.00 | 0.00 0.00 | -2.38 -2.38"]}, "curves_in_HSE06": {"columns": "x | Q in u½Å | the cell's energy in eV above its own minimum, of As_N(-1) | of As_N(-2). Brackets mark a point that the curve leaves out, as one charge's electrons are changing their state there or before it, and a dash one that wasn't obtained.", "points": ["-1.22 | -3.30 | 2.595 | –", "-0.90 | -2.43 | 1.402 | (3.087)", "-0.59 | -1.61 | 0.606 | (2.292)", "-0.29 | -0.79 | 0.144 | (1.699)", "0.00 | 0.00 | 0.000 | 1.217", "0.25 | 0.68 | 0.103 | 0.811", "0.75 | 2.03 | 0.929 | 0.120", "1.00 | 2.71 | 1.672 | 0.000", "1.28 | 3.46 | 2.759 | 0.185", "1.49 | 4.05 | (3.711) | 0.623", "1.72 | 4.66 | – | 1.421", "1.95 | 5.28 | – | 2.621"]}, "host_crystal": {"primitive_cell_Å": ["0.0000 0.0000 -2.9061", "3.8027 -6.5865 0.0000", "-7.6055 0.0000 0.0000"], "supercell_matrix": [[0, 2, 1], [0, 1, -1], [-4, -1, 0]], "nearest_image_Å": 13.2, "means_over_directions_in_r²SCAN": {"optical_permittivity": 4.02, "static_permittivity": 7.75, "mean_longitudinal_optical_phonon_meV": 130}, "masses_of_one_band_and_valley_in_HSE06": {"electron": {"density_of_states": 0.71, "harmonic_mean": 0.47}, "hole": {"density_of_states": 1.0, "harmonic_mean": 0.96}}}, "notes_on_the_results": {"notes_with_values_in_HSE06_unless_they_name_another_method": ["As_N(-1) is never the lowest charge (a negative U), by at least 0.17 eV: 0 and -2 are equal at 5.09 eV from the valence band's edge.", "This As_N(-2) lies 0.15 eV above the lowest that was found at that charge, and so is metastable. The level between the two charges' lowest states is at 4.92 eV from the valence band's edge."]}, "run_times": ["HSE06 relaxation and search for lower electronic states in our DFT code, 4 runs (168 atoms): 19 to 30 s each on one H200.", "HSE06 in our DFT code: both charges' relaxations, the points of both curves, and the searches for lower electronic states (168 atoms): 149 s on one H100.", "HSE06 relaxation of the perfect supercell, and band edges in the primitive cell, in our DFT code (168 atoms): 27 s on one H200.", "HSE06 electron–phonon couplings with the band edges in our DFT code (168 atoms): 84 s on one H200.", "DD-r²SCAN in our DFT code: both charges' relaxations, the points of both curves, and the searches for lower electronic states (168 atoms): 196 s on one H200.", "DD-r²SCAN relaxation of the perfect supercell, and band edges in the primitive cell, in our DFT code (168 atoms): 17 s on one H200.", "HISS in our DFT code: both charges' relaxations, the points of both curves, and the searches for lower electronic states (168 atoms): 176 s on one H200.", "HISS relaxation of the perfect supercell, and band edges in the primitive cell, in our DFT code (168 atoms): 37 s on one H200.", "r²SCAN in our DFT code: both charges' relaxations, the points of both curves, and the searches for lower electronic states (168 atoms): 420 s on 32 vCPUs (AMD EPYC).", "r²SCAN relaxation of the perfect supercell, and band edges in the primitive cell, in our DFT code (168 atoms): 12 s on 32 vCPUs (AMD EPYC)."]}